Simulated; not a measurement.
{"formula": "RhIr3Al4", "space_group": "I4/mmm", "property": "relaxed structure and formation energy", "method": {"name": "r²SCAN", "program": "our DFT code", "known_error": "On alloys and other crystals with few anions or none in our tests, it missed measured formation enthalpies by 0.05 eV per atom and volumes by 1.5% on average. Its competing phases and elements may have used any of our builds. Put on one zero, their energies agreed within 0.13 meV per atom in nine of ten, but about one magnetic run in fifty ended in another state."}, "notes": ["A learned potential took the relaxation's first steps, and DFT finished it. No distortion of lower symmetry was looked for, except any that an order of spins or orbitals brings, so the crystal may be unstable against one.", "The values with spin–orbit coupling rest on a further run, with no atom moved. All the others leave it out. In our tests on six compounds, our DFT code and VASP differed by 0.01 eV per atom on average in the coupling's effect on the formation energy.", "The hull is built from a list of measured and predicted phases of these elements, in the same method. Most of those were relaxed by a learned potential and then loosely by DFT, which in a few left the potential's cell as it was.", "In our tests the cohesive energies of 22 transition metals missed by 0.4 eV per atom on average, and a compound carries its elements' errors in proportion.", "The states at the Fermi level are averaged over about 0.1 eV.", "A label such as Ir1 counts that element's sites, in the structure's order.", "The formation energy is relative to fcc Rh, fcc Ir and fcc Al.", "Our list of phases has no other structure of this formula, so none was compared."], "values": {"formation_energy_eV_per_atom": -1.071, "energy_above_hull_meV_per_atom": 2, "cohesive_energy_eV_per_atom": 6.22, "band_gap_eV": 0.0, "states_at_fermi_level_per_eV_per_atom": 0.27, "unenhanced_sommerfeld_coefficient_mJ_per_K2_per_mol_of_atoms": 0.64, "density_g_per_cm3": 12.23, "volume_Å3_per_atom": 13.36, "magnetic_order": "none", "formation_energy_with_spin_orbit_eV_per_atom": -1.049, "band_gap_with_spin_orbit_eV": 0.0, "states_at_fermi_level_with_spin_orbit_per_eV_per_atom": 0.27, "dimensions_of_bonding": 3, "is_polar": false, "nearest_neighbours_Å": {"Ir–Al": 2.58, "Rh–Al": 2.58}, "neighbours": {"Rh": "8 Al at 2.58 Å and 6 Ir at 2.99 Å", "Ir1": "8 Al at 2.58 Å, 2 Ir at 2.99 Å and 4 Rh at 2.99 Å", "Ir2": "8 Al (4 at 2.59 and 4 at 2.60 Å), 5 Ir at 2.99 Å and 1 Rh at 2.99 Å", "Al": "2 Rh at 2.58 Å, 6 Ir (2 at 2.58, 2 at 2.59 and 2 at 2.60 Å) and 6 Al (1 at 2.97, 4 at 2.99 and 1 at 3.01 Å)"}, "lowest_mixture_of_other_formulas": [{"formula": "RhIr5Al6", "space_group": "Cmmm", "share_of_atoms": 0.75, "formation_energy_eV_per_atom": -1.061, "structure_is_from": "Alexandria"}, {"formula": "RhIrAl2", "space_group": "Fm-3m", "share_of_atoms": 0.25, "formation_energy_eV_per_atom": -1.107, "structure_is_from": "the Materials Project"}], "energy_above_that_mixture_meV_per_atom": 2}, "structure": {"cell": {"a": 4.23, "c": 11.949}, "sites": [["Rh", "2a", 0, 0, 0], ["Ir", "2b", 0, 0, 0.5], ["Ir", "4e", 0, 0, 0.2501], ["Al", "8g", 0, 0.5, 0.1242]], "relaxed_in": "r²SCAN", "before_relaxation": {"source": "a calculated one from the Alexandria database", "space_group": "I4/mmm", "cell": {"a": 4.261, "c": 12.071}, "sites": [["Rh", "2a", 0, 0, 0], ["Ir", "2b", 0, 0, 0.5], ["Ir", "4e", 0, 0, 0.2503], ["Al", "8g", 0, 0.5, 0.1241]]}}, "notes_on_the_results": {"notes": ["The relaxed crystal is itself among the listed phases, one from Alexandria.", "No lower state came from starting with parallel or opposed spins.", "Its electrons could fill whole bands, but these overlap the next by at least 0.85 eV."]}, "run_times": {"relaxation_and_ground_state": ["The learned potential PET-MAD, first guess at the structure, which DFT may not use (8 atoms): 9 s on 4 vCPUs (AMD EPYC).", "Our DFT code, r²SCAN single point, 7 runs: from 7 s (8 atoms, 100 k-points, spin-polarised) to 17 s (16 atoms, 144 k-points, spin-polarised, light settings) on 4 vCPUs (AMD EPYC), summing to 66 s.", "Our DFT code, r²SCAN single point, 2 runs (16 atoms, 144 k-points, spin-polarised, light settings): 7 to 10 s each on 16 vCPUs (AMD EPYC).", "Our DFT code, r²SCAN relaxation (8 atoms, 400 k-points, 4 steps): 11 s on 4 vCPUs (AMD EPYC).", "Our DFT code, r²SCAN single point with band energies (8 atoms, 400 k-points, bands at 184 k-points): 15 s on 4 vCPUs (AMD EPYC).", "Our DFT code, r²SCAN single point with density of states (8 atoms, 243 k-points, 1,944-point k-mesh for the density of states): 13 s on 4 vCPUs (AMD EPYC).", "Our DFT code, r²SCAN+SOC single point with density of states (8 atoms, 243 k-points, 1,944-point k-mesh for the density of states): 13 s on 16 vCPUs (AMD EPYC).", "Together these used 16 vCPU-minutes."]}}